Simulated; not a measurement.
{"reaction": "ZnCl(O2CH) → ZnHCl + CO2", "what": "β-Hydride elimination from O2CH in chloro(formato)zinc, in the gas", "ligands": {"O2CH": "formato"}, "about": "Each species is calculated as one uncharged molecule in vacuum, in its lowest form found, whatever its form in a real solid, liquid or vapour. Molecules are chosen to fill series, and some have never been made.", "series": ["β-Hydride elimination from X in ZnClX, in the gas"], "method": {"program": "Our DFT code, in Gaussian basis sets, with all electrons and scalar relativity (X2C).", "structures": "Shapes, conformers and spins were searched with the learned potential OrbMol-v2. The lowest few of each spin were then relaxed in PBE0-D3(BJ), which also gave the harmonic vibrations. That used x2c-TZVPPall on C and H, and the energies' basis on other atoms.", "energies": "Single points on those structures, each with a search for lower electronic states, in x2c-TZVPPall (quadruple zeta from K on) with added diffuse functions, and with no counterpoise correction. Open shells are unrestricted, and so is a singlet where that lowers it. Each species has the spin that is lowest in ωB97M-V, which is the main method. ωB97M(2) is a double hybrid.", "CCSD(T)": "On restricted Hartree–Fock orbitals, in x2c-TZVPPall, plus MP2's change on going to x2c-QZVPPall with added diffuse functions. Hf to Hg instead have cc-pwCVTZ-PP and cc-pwCVQZ-PP, with core potentials. The valence is correlated, with any shells just under it, and the rest is frozen. It isn't extrapolated to a complete basis.", "ωB97M-V in PySCF": "A repeat in a second code, PySCF, on the same structures, in def2-TZVPPD, which has core potentials beyond Kr and otherwise no relativity.", "thermal_terms": "An ideal gas at 1 bar, of rigid rotors with PBE0-D3(BJ)'s unscaled harmonic vibrations. The entropy of modes under about 100 cm⁻¹ is damped by Grimme's formula. Only one conformer counts, so entropies and free energies of floppy molecules are rough. All the methods share these terms, and the spin–orbit shift.", "charges_and_bond_orders": "Intrinsic charges and spin populations come from our DFT code's own form of intrinsic atomic orbitals, and bond orders are Wiberg–Mayer indices in similar orbitals.", "spin_orbit_coupling": "Only degenerate radicals' first-order lowering is counted, from their PBE0 orbitals, or for a free atom from our DFT code's built-in PBE atom."}, "check_against_measurements": "This kind of step is unchecked, as the check had no such case. On 16 measured enthalpies of reductive elimination (of H2, CH4, SiH4 or a halogen, mostly from groups 13 and 14), ωB97M-V is off by a mean of 11 kJ/mol (3.7%), and passes the marks that were set beforehand.", "check_of_the_search": "Of 139 random reactions that were searched again, with 2.5 times the effort and other random starts, 0 of 263 species and 2 of 32 saddles came out over 4 kJ/mol lower. The largest fall in a barrier was 41 kJ/mol (13%). The reaction enthalpies moved by a mean of 0.1 kJ/mol (0.04%). That leaves out 1 whose repeat hadn't ended.", "products_less_reactants": {"enthalpy_at_298_K_kJ_per_mol": {"ωB97M-V": 49.3, "PBE0-D3(BJ)": 51.3, "r²SCAN-D4": 45.5, "ωB97M(2)": 49.3, "CCSD(T)": 63.1, "ωB97M-V in PySCF": 58.9}, "agreement": "The 6 values agree on its sign. They span 18 kJ/mol, or 36% of ωB97M-V's.", "its_parts_kJ_per_mol": {"ωB97M-V electronic energy": 61.4, "spin–orbit shift": 0.0, "PBE0-D3(BJ) zero-point energy": -14.1, "heating to 298 K": 1.9}, "PBE0-D3(BJ)_entropy_at_298_K_J_per_mol_K": 131, "ωB97M-V_Gibbs_energy_at_1_bar_kJ_per_mol": {"298 K": 10, "500 K": -18, "700 K": -46}, "D3(BJ)_dispersion's_part_of_PBE0's_value_kJ_per_mol": 4.4}, "barrier": {"path": "One step, in the reactant's spin, in which a hydrogen moves from the ligand's β carbon to the centre, through a four-membered ring. No other mechanism was searched, and one may be faster.", "search": "It's the lowest found in 16 tries with the learned potential OrbMol-v2, refined in PBE0-D3(BJ). It was followed downhill to both sides in PBE0-D3(BJ) too.", "check_against_measurements": "This reaction counts as unchecked, as the check had too few cases like it. A check on 9 measured activation energies (of β-hydride elimination from alkyls of B, Al and Ga, and of the decay of SiH4, Si2H6 and GeH4) missed its marks, as only 5 gave a saddle in PBE0. With ωB97M-V added for such saddles, 9 of the same cases give one, and ωB97M-V is off by a mean of 10 kJ/mol (6.3%), and most on Si2H6, whose saddle lies under its products. Its changes between like molecules are 83% off, and too few are clear for a verdict.", "from_the_separate_reactants_to_the_saddle_without_tunnelling": {"enthalpy_at_298_K_kJ_per_mol": {"ωB97M-V": 149.5, "PBE0-D3(BJ)": 138.5, "r²SCAN-D4": 129.2, "ωB97M(2)": 151.7, "CCSD(T)": 155.4, "ωB97M-V in PySCF": 150.9}, "agreement": "The 6 values agree on its sign. They span 26 kJ/mol, or 18% of ωB97M-V's.", "its_parts_kJ_per_mol": {"ωB97M-V electronic energy": 163.9, "spin–orbit shift": 0.0, "PBE0-D3(BJ) zero-point energy": -14.1, "heating to 298 K": -0.3}, "PBE0-D3(BJ)_entropy_at_298_K_J_per_mol_K": 4, "ωB97M-V_Gibbs_energy_at_1_bar_kJ_per_mol": {"298 K": 148, "500 K": 147, "700 K": 147}, "D3(BJ)_dispersion's_part_of_PBE0's_value_kJ_per_mol": -0.7}, "saddle_in_PBE0-D3(BJ)": {"imaginary_wavenumber_cm⁻¹": 481, "breaking": [{"bond": "C–H", "length_Å": 1.477, "order": 0.47}, {"bond": "Zn–O", "length_Å": 3.406, "order": 0.1}], "forming": [{"bond": "Zn–H", "length_Å": 1.668, "order": 0.22}], "moving_hydrogen's_intrinsic_charge_e": -0.29, "centre's_intrinsic_charge_e": 1.37, "atoms_Å": "Zn 0.000 0.000 0.000; Cl 0.493 -0.846 -1.833; O -0.857 1.195 3.072; C -0.667 0.458 2.184; O -0.709 -0.709 1.793; H -0.168 1.277 1.061"}}, "rates": {"method": "Transition-state theory for this one path, with no tunnelling or recrossing. It's capped where the step or its reverse would outrun the collisions of hard spheres 5 Å across. It's the forward rate alone, in the high-pressure limit, so a small molecule at a reactor's pressure can be far slower, and a surface far faster. The rates aren't checked against measurements, and an error of 10 kJ/mol changes one 8-fold at 300 °C. The methods share their entropies, whose error can be tenfold too, and isn't in the spread.", "200 °C": {"log10_of_the_rate_per_s": {"ωB97M-V": -3.3, "PBE0-D3(BJ)": -2.1, "r²SCAN-D4": -1.1, "ωB97M(2)": -3.5, "CCSD(T)": -4.0}, "spread_across_methods_in_powers_of_ten": 2.9, "in_ωB97M-V": {"set_by": "the saddle", "ΔH_kJ_per_mol": 149, "log10_of_the_prefactor_of_exp(−ΔH/RT)_per_s": 13.2}}, "300 °C": {"log10_of_the_rate_per_s": {"ωB97M-V": -0.3, "PBE0-D3(BJ)": 0.7, "r²SCAN-D4": 1.5, "ωB97M(2)": -0.5, "CCSD(T)": -0.9}, "spread_across_methods_in_powers_of_ten": 2.4, "in_ωB97M-V": {"set_by": "the saddle", "ΔH_kJ_per_mol": 149, "log10_of_the_prefactor_of_exp(−ΔH/RT)_per_s": 13.3}}, "400 °C": {"log10_of_the_rate_per_s": {"ωB97M-V": 1.8, "PBE0-D3(BJ)": 2.6, "r²SCAN-D4": 3.3, "ωB97M(2)": 1.6, "CCSD(T)": 1.3}, "spread_across_methods_in_powers_of_ten": 2.0, "in_ωB97M-V": {"set_by": "the saddle", "ΔH_kJ_per_mol": 149, "log10_of_the_prefactor_of_exp(−ΔH/RT)_per_s": 13.3}}}, "species": [{"species": "ZnCl(O2CH)", "name": "chloro(formato)zinc", "formula": "CHClO2Zn", "spin": "singlet", "starts_relaxed": {"by the learned potential": 24, "by DFT, until clearly higher": 3}, "in_PBE0-D3(BJ)": {"bonds_to_the_centre": [{"ligand": "Cl", "count": 1, "distances_Å": {"Zn–Cl": 2.08}, "bond_order": 0.52, "relaxed_force_constant_N_per_m": 258, "ligand's_intrinsic_charge_e": -0.68}, {"ligand": "O2CH", "count": 1, "binds": "by 2 of its 2 possible donor atoms", "distances_Å": {"Zn–O": [2.017, 2.017]}, "sum_of_those_bonds'_orders": 0.42, "ligand's_intrinsic_charge_e": -0.72}], "angles_degrees": {"Cl–Zn–O": [147], "O–Zn–O": [66]}, "centre's_charge_e": {"intrinsic": 1.4, "Bader": 1.23}, "dipole_moment_D": 2.46, "highest_filled_level_eV": -8.79, "orbital_gap_eV": 7.54, "zero_point_energy_kJ_per_mol": 65.5, "entropy_at_298_K_J_per_mol_K": 327, "strongest_harmonic_infrared_bands_[cm⁻¹,km/mol]": [[354, 41], [481, 88], [1309, 45], [1416, 90], [1614, 358]], "atoms_Å": "Zn 0.000 0.000 0.000; Cl -0.200 -0.671 -1.958; O -0.675 1.231 1.449; C 0.224 0.749 2.186; O 1.002 -0.137 1.746; H 0.330 1.103 3.217"}}, {"species": "ZnHCl", "name": "chlorohydridozinc", "formula": "HClZn", "spin": "singlet", "starts_relaxed": {"by the learned potential": 8, "by DFT, until clearly higher": 3}, "in_PBE0-D3(BJ)": {"bonds_to_the_centre": [{"ligand": "H", "count": 1, "distances_Å": {"Zn–H": 1.502}, "bond_order": 0.66, "relaxed_force_constant_N_per_m": 242, "ligand's_intrinsic_charge_e": -0.43}, {"ligand": "Cl", "count": 1, "distances_Å": {"Zn–Cl": 2.084}, "bond_order": 0.4, "relaxed_force_constant_N_per_m": 253, "ligand's_intrinsic_charge_e": -0.72}], "angles_degrees": {"Cl–Zn–H": [180]}, "centre's_charge_e": {"intrinsic": 1.16, "Bader": 0.89}, "dipole_moment_D": 1.76, "highest_filled_level_eV": -8.93, "orbital_gap_eV": 8.27, "zero_point_energy_kJ_per_mol": 20.2, "entropy_at_298_K_J_per_mol_K": 244, "strongest_harmonic_infrared_bands_[cm⁻¹,km/mol]": [[431, 35], [457, 128], [2034, 70]], "atoms_Å": "Zn 0.000 0.000 0.000; H 1.409 -0.118 0.508; Cl -1.954 0.163 -0.706"}}, {"species": "CO2", "name": "carbon dioxide", "formula": "CO2", "smiles": "O=C=O", "spin": "singlet"}], "run_times": ["search over shapes, conformers and spins, with the learned potential OrbMol-v2, 3 runs (3 to 6 atoms): 7 to 21 s each on 4 vCPUs (AMD EPYC).", "PBE0-D3(BJ) relaxations and vibrations, in our DFT code, 3 runs (3 to 6 atoms): 24 to 198 s each on 4 vCPUs (AMD EPYC).", "single points in four functionals, with PBE0's charges and bond orders, in our DFT code, 4 runs (3 to 6 atoms): 18 to 65 s each on 4 vCPUs (AMD EPYC).", "CCSD(T) in a triple-zeta basis, and MP2 in a quadruple-zeta one, in our DFT code, 2 runs (6 atoms): 40 to 42 s each on 8 vCPUs (AMD EPYC).", "CCSD(T) in a triple-zeta basis, and MP2 in a quadruple-zeta one, in our DFT code, 2 runs (3 atoms): 6 to 8 s each on 4 vCPUs (AMD EPYC).", "search for the saddle point, with the learned potential OrbMol-v2 (6 atoms): 127 s on 4 vCPUs (Intel Xeon).", "PBE0-D3(BJ) saddle search and vibrations, in our DFT code (6 atoms): 249 s on 4 vCPUs (AMD EPYC)."]}